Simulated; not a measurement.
{"formula": "YAgMgF6", "space_group": "P4_2nm", "property": "point defect", "of": {"defect": "Zr on Y's site"}, "method": {"name": "HSE06 supercell at one k-point, with the atoms held where r²SCAN left them after a search in PBEsol, and corrected for its size", "program": "VASP 6.6.1, with our DFT code for the band gap and the permittivities, and pydefect 0.10.1 for the correction"}, "notes": ["Charges from +1 to −1 were calculated, in a supercell of 72 atoms whose images lie 10.2 Å apart. There, at one mean-value k-point, away from Γ, VASP relaxed twelve defect structures with PBEsol, and then, with r²SCAN, the best at each charge that the defect held. A relaxation stops, often at its first step in the second functional, once it is predicted to gain under 4 meV more in the first or 8 meV in the second, and that gain is counted. One that runs out of steps may have up to 50 meV left. The size correction (after Kumagai and Oba) uses a static permittivity of 6.0 to 7.1 by axis.", "Where Zr has a partly filled d or f shell, its levels are less sure, since its structures and spins come from semilocal functionals, and a hybrid too can misplace such a shell.", "Only the nearest neighbours are listed, so longer bonds may be left out.", "The remaining notes are on the crystal's structure and ground state.", "r²SCAN puts Cu's and Ag's filled d levels too high, so such a compound's gap is typically 1 to 2 eV too narrow, and can close."], "caution": "Some of these results are doubtful; see the notes after them.", "values": {"host_band_gap_eV": 4.93, "stable_charges": [1, 0, -1], "transition_levels": [{"charges": "+1/0", "above_valence_band_eV": 4.1, "below_conduction_band_eV": 0.83}, {"charges": "0/-1", "above_valence_band_eV": 4.65, "below_conduction_band_eV": 0.28}]}, "structure": {"cell": {"a": 5.111, "c": 10.054}, "sites": [["Ag", "2a", 0, 0, 0], ["Y", "2a", 0, 0, 0.3283], ["Mg", "2a", 0, 0, 0.6669], ["F", "4c", 0.1736, 0.1736, 0.5092], ["F", "4c", 0.2011, 0.2011, 0.8031], ["F", "4c", 0.2267, 0.2267, 0.1856]], "relaxed_in": "r²SCAN", "starting_structure": "a calculated one from the Alexandria database"}, "ground_state": {"method": "r²SCAN", "program": "our DFT code", "energy_above_hull_meV_per_atom": 92, "magnetic_order": "none"}, "notes_on_the_results": {"notes": ["VASP then ran HSE06 on three of the defect's structures and on the perfect cell, with the atoms held. Those are the states that were stable in r²SCAN or might become so, with any other spin that lay lowest in PBEsol but that neither of the two could hold, and the hybrid hasn't tested any other charge. The valence-band top is the perfect cell's highest level, moved by r²SCAN's step from its k-point to the true top, and the gap of 4.9 eV is HSE06's by our DFT code.", "As the Fermi level rises through the gap, the defect's charge goes from +1 to 0, then −1. (+1/0) lies 4.10 eV above the valence-band top and 0.83 eV below the conduction-band bottom. (0/−1) lies 4.65 eV above the valence-band top and 0.28 eV below the conduction-band bottom.", "Counting from the valence-band top, the study from r²SCAN's energies, in the same gap, has (+1/0) at 3.92 eV; (0/−1) at 4.40 eV.", "At a charge of +1, it has 6 F at 2.03 to 2.06 Å, where Y had 6 F at 2.17 to 2.21 Å. At a charge of 0, with one unpaired electron and 80% of the atoms' spin on one Zr and one Ag, it has 6 F at 2.04 to 2.16 Å, where Y had 6 F at 2.17 to 2.21 Å. At a charge of −1, it has 6 F at 2.05 to 2.23 Å, where Y had 6 F at 2.17 to 2.21 Å, and one F atom has moved 1.1 Å off its site.", "In the study in r²SCAN, the last electron at a charge of −1 is bound hardly more deeply, if at all, than one that traps itself in the perfect crystal, which gains 0.57 eV with its self-interaction avoided. So it may belong or pass to the host, and that charge may not be stable. HSE06 often makes so wide a gap too narrow, by a few tenths of an eV or, in the widest, by over 2 eV, so levels may lie further from one edge or both than is given, and one just inside the true gap may be missed."], "on_the_method": {"known_error": "Twenty donors' levels were 0.13 eV from measured ones on average, but the eight deeper than 0.1 eV were 0.3 off and the worst 1.2."}}, "run_times": {"this_property": ["Our DFT code, r²SCAN single point (18 atoms, 75 k-points): 9 s on 4 vCPUs (Intel Xeon).", "Our DFT code, HSE06 single point with band energies (18 atoms, 18 k-points, bands at 1 k-point): 32 s on 16 vCPUs (AMD EPYC).", "Our DFT code, r²SCAN single point with band energies (18 atoms, 64 k-points, bands at 4 k-points): 12 s on 4 vCPUs (Intel Xeon).", "Our DFT code, r²SCAN DFPT Γ-point phonons, permittivity and Born charges with their ground state (18 atoms, 75 k-points, further k-points of its own for the field's response): 54 s on 16 vCPUs (AMD EPYC).", "pydefect, finite-size charge corrections, 13 runs: 2 to 3 s each on 4 vCPUs, summing to 36 s.", "Its runs, timed or not, include those on the perfect crystal, and the semilocal search for the defect's structures."]}}